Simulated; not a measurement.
{"formula": "K3NiPd2O6", "space_group": "C2/m", "property": "Bader charges", "method": {"name": "r²SCAN+U (U = 2.4 eV on Ni), with Bader's analysis of the density", "program": "our DFT code", "known_error": "In our tests on over 100 crystals, our DFT code's and VASP's mean charges of an element differed by 0.01 e in the median, and by about 0.3 e at most, in perchlorates, where our DFT code's match a calculation with all the electrons."}, "notes": ["A Bader charge is not an oxidation state: in a salt it's usually smaller, and in an alloy it also counts how the atoms share the space.", "Our own script averages the atoms' charges, and gives any maximum of the density on a bond between two like atoms of a non-metal or metalloid to those atoms.", "The remaining notes are on the crystal's structure and ground state.", "In our tests on oxides of divalent Mn or Ni, the gap in r²SCAN with a U was mostly too narrow, by up to 1.8 eV.", "r²SCAN+U can choose the wrong magnetic order, or give one to a crystal that really has none."], "caution": "The crystal's structure or ground state is in some doubt; see the notes after the results.", "structure": {"cell": {"a": 5.437, "b": 9.739, "c": 6.077, "beta": 107.27}, "sites": [["K", "2a", 0, 0, 0], ["K", "4g", 0, 0.3358, 0], ["Ni", "2d", 0, 0.5, 0.5], ["Pd", "4h", 0, 0.1675, 0.5], ["O", "4i", 0.2187, 0, 0.6707], ["O", "8j", 0.2328, 0.3325, 0.6749]], "relaxed_in": "r²SCAN+U (U = 2.4 eV on Ni)", "starting_structure": "a calculated one from the Alexandria database"}, "values": {"mean_charges_e": {"K": 0.82, "Ni": 1.28, "Pd": 1.29, "O": -1.05}, "mean_basin_volumes_Å3": {"K": 16.1, "Ni": 9.7, "Pd": 12.4, "O": 11.8}}, "ground_state": {"method": "r²SCAN+U", "program": "our DFT code", "energy_above_hull_meV_per_atom": 57, "magnetic_order": "ferromagnetic", "kind_of_order_is_decided_in_this_method": false}, "notes_on_the_results": {"notes": ["The remaining notes are on the crystal's structure and ground state.", "The magnetic order is undecided, since the lowest states are too close to rank with confidence."]}, "run_times": {"this_property": ["Our DFT code, r²SCAN+U single point with Bader charges (12 atoms, 648 k-points, spin-polarised): 85 s on 16 vCPUs (Intel Xeon)."]}}